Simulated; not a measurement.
{"formula": "LiRhP4O12", "space_group": "C2/c", "property": "band gap", "method": {"name": "HSE06, without phonons or spin–orbit coupling, but for the values that name the coupling", "program": "dft", "known_error": "In our tests on 13 compounds of Ru, Rh or Os without moments, to which it gave under 2.3 eV, HSE06's gap was always wider than the measured one, by 0.35 eV on average."}, "notes": ["If this gap lies between the filled and the empty d levels of Rh, excitations within that shell can absorb light far below it.", "Coordinates of k are in the reciprocal axes of the conventional cell."], "values": {"band_gap_eV": 3.81, "gap_type": "direct", "valence_top_at": "Γ", "conduction_bottom_at": "Γ", "least_direct_gap_eV": 3.81, "band_gap_with_spin_orbit_eV": 3.76}, "structure": {"cell": {"a": 11.644, "b": 8.25, "c": 9.775, "beta": 117.57}, "sites": [["Li", "4e", 0, 0.5403, 0.25], ["Rh", "4c", 0.25, 0.25, 0], ["P", "8f", 0.0095, 0.2376, 0.4764], ["P", "8f", 0.1915, 0.0062, 0.6981], ["O", "8f", 0.0304, 0.3817, 0.4053], ["O", "8f", 0.0549, 0.2456, 0.9192], ["O", "8f", 0.0667, 0.1014, 0.1533], ["O", "8f", 0.1462, 0.1493, 0.5758], ["O", "8f", 0.2076, 0.4091, 0.8231], ["O", "8f", 0.2372, 0.0653, 0.8582]], "relaxed_in": "r²SCAN", "starting_structure": "a guess, made by putting other elements into another crystal's structure, and relaxing or resizing it with learned potentials"}, "ground_state": {"method": "r²SCAN", "program": "dft", "energy_above_hull_meV_per_atom": 6, "band_gap_eV": 2.13, "magnetic_order": "none"}, "notes_on_the_results": {"notes": ["The valence bands are as high at a point near k = (0, 0.35, 0), to within 0.01 eV.", "The gap with spin–orbit coupling is HSE06's, less the 0.05 eV that the coupling takes from the gap in r²SCAN on this structure."]}, "run_times": {"this_property": ["HSE06 single point with band energies (36 atoms, 30 k-points, bands at 5 k-points): 65 s on 16 vCPUs (Intel Xeon).", "r²SCAN+SOC single point with band energies (36 atoms, 30 k-points, with a search for the band edges over many further k-points): 27 s on 16 vCPUs (Intel Xeon).", "Together these used 25 vCPU-minutes.", "Of these, the runs added for a study of the band edges with spin–orbit coupling (methods run: r²SCAN+SOC) used 7.2 vCPU-minutes.", "A calculation may also rest on runs that weren't added for it."]}}